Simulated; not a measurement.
{"formula": "MgZn4Al", "space_group": "Immm", "property": "Bader charges", "method": {"name": "r²SCAN, with Bader's analysis of the density", "program": "our DFT code", "known_error": "In our tests on over 100 crystals, our DFT code's and VASP's mean charges of an element differed by 0.01 e in the median, and by about 0.3 e at most, in perchlorates, where our DFT code's match a calculation with all the electrons."}, "notes": ["A Bader charge is not an oxidation state: in a salt it's usually smaller, and in an alloy it also counts how the atoms share the space.", "Our own script averages the atoms' charges, and gives any maximum of the density on a bond between two like atoms of a non-metal or metalloid to those atoms.", "Electrons between the atoms, as in an electride, count as an atom's unless the density has a maximum there."], "values": {"mean_charges_e": {"Mg": 1.59, "Zn": -0.57, "Al": 0.69}, "mean_basin_volumes_Å3": {"Mg": 6.2, "Zn": 19.0, "Al": 14.3}}, "structure": {"cell": {"a": 4.171, "b": 6.073, "c": 7.607}, "sites": [["Mg", "2a", 0, 0, 0], ["Zn", "8l", 0, 0.2288, 0.3364], ["Al", "2d", 0.5, 0, 0.5]], "relaxed_in": "r²SCAN", "starting_structure": "a calculated one from the Alexandria database"}, "ground_state": {"method": "r²SCAN", "program": "our DFT code", "energy_above_hull_meV_per_atom": 104, "magnetic_order": "none"}, "run_times": {"this_property": ["Our DFT code, r²SCAN single point with Bader charges (6 atoms, 1,008 k-points): 29 s on 4 vCPUs (Intel Xeon)."]}}